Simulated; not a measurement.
{"material": "AlN with Zn on 16.7% of the cation sites and Zr on 16.7% of the cation sites, as a (0001) film at +2% biaxial strain", "series": ["AlN with 8 X on cation sites and 8 Zr on cation sites, in a cell of 48 formula units, as a film at +2% strain: the element X changes", "AlN with 8 Zn on cation sites and 8 X on cation sites, in a cell of 48 formula units, as a film at +2% strain: the element X changes", "AlN with n Zn on cation sites and n Zr on cation sites, in a cell of 48 formula units, as a film at +2% strain: the number n changes", "AlN with 8 Zn on cation sites and 8 Zr on cation sites, in a cell of 48 formula units, as a film: the strain changes"], "method": "Plane-wave PAW DFT in our DFT code, with static nuclei, in a neutral periodic cell of 48 formula units, Al32Zn8Zr8N48. Structures were searched with the learned potential PET-MAD, which also proposed the steps, and relaxed on r²SCAN+rVV10's forces at the k-point (¼, ¼, ¼). Values in r²SCAN, PBEsol and LDA are each relaxed again in that functional, on its own lattice, and HSE06's are single points on the r²SCAN+rVV10 structures. Energies, gaps and charges are taken on four k-points that include Γ, after a search for lower electronic states, which also tries spin in the main method, and in the others if the gap is narrow. A gap is between the last filled and the first empty level there, a defect's included. The smooth cutoff is centred at 570 eV, or 510 eV in HSE06. The film is a bulk cell with no surfaces, whose plane is held at this strain from the same composition's stress-free wurtzite phase (positive is tensile). Its height is free. The cations are in one fixed quasi-random arrangement. Coordinations are Hoppe's effective ones, with their weighted bond lengths. The dopants' and vacancies' sites aren't searched again in the reversed state, so it can differ in energy. Uniform reversal is a climbing elastic band on which the columns of atoms along c are held in step. The atoms are otherwise free. A barrier is its top over the starting state. That top wasn't tested for a second unstable direction, so a lower way may lie beside it. The polarisation is half the charge that a reversal moves along c, by Berry phases. Those phases, and the images' and the reversed state's energies, are at (¼, ¼, ¼). The steepest slope is the field along c at which the band's own path would run downhill throughout. Nothing is relaxed in a field, so it only estimates the intrinsic coercive field. Real films switch by nuclei and moving walls, at lower fields. The free path holds no atoms, and its barrier depends on the cell's size. It was searched with PET-MAD, on which its way between the saddles rests. The other methods have only the saddle that is highest in the main one.", "known_errors": ["The checks against measurements give mean differences, for r²SCAN+rVV10 unless another method is named. Our marks were set beforehand. A value's is in brackets, and changes between compositions or stresses have to be within 50% of their size, with 80% going the right way.", "The polarisation, against the remanent one of AlScN, AlBN, AlYN, AlGdN, GaScN and ZnMgO films: 7% off on 15 values (mark 10%); the changes are 37% off; 6 of 6 go the right way. This met our marks.", "The steepest slope of a uniform reversal's energy against its polarisation, in stress-free cells, against alloy films' coercive fields: 4.0 times as large on 9 values (mark 50%). This missed our marks. In clamped AlScN it's 6 times. Films switch by nuclei and moving walls.", "That slope's relative changes, against those of coercive fields: the changes are 39% off; 12 of 14 go the right way. This met our marks.", "Barriers have no measured values. Other dopants weren't checked, nor the effects of vacancies.", "VASP's r²SCAN+rVV10 differs by 1% on 6 barriers (of 228 meV per formula unit on average).", "In undoped crystals, on 24 barriers (of 409 meV per formula unit on average), the differences from the RPA are 3% for r²SCAN+rVV10, 4% for r²SCAN, 8% for PBEsol, 4% for LDA and 2% for HSE06.", "The free path is searched twice, the second time harder, and the lower sound one is kept. ", "Our DFT code warns that the Berry phases' mesh is coarse, but 2×2×4 k-points changed 7 polarisations by 0.2% at most.", "Another quasi-random arrangement of the dopants changed 12 uniform barriers by 4% on average, and 19 meV per formula unit at most."], "starting_state": {"r²SCAN+rVV10": {"a_A": 3.285, "c_A": 4.962, "c_over_a": 1.511, "mean_u": 0.3965, "least_and_most_buckling_of_a_column_A": [0.29, 0.62], "volume_per_cation_site_A3": 23.18, "by_element": {"Al": {"coordination": 3.9, "bond_A": 1.915, "bader_charge_e": 2.49}, "Zn": {"coordination": 3.9, "bond_A": 2.056, "bader_charge_e": 1.09}, "Zr": {"coordination": 4.0, "bond_A": 2.081, "bader_charge_e": 2.31}, "N": {"coordination": 3.8, "bond_A": 1.954, "bader_charge_e": -2.23}}, "mean_stress_in_the_plane_GPa": 6.4}, "gap_eV": {"r²SCAN+rVV10": 2.11, "HSE06": 2.93}}, "uniform_reversal": {"by the layered hexagonal structure": {"motion": "Each buckled layer flattens, and buckles the other way.", "barrier_meV_per_formula_unit": {"r²SCAN+rVV10": 200.6, "r²SCAN": 207.7, "PBEsol": 168.1, "LDA": 170.0, "HSE06": 200.2}, "polarisation_uC_per_cm2": {"r²SCAN+rVV10": 107.5, "r²SCAN": 107.9, "PBEsol": 105.6, "LDA": 106.5}, "steepest_slope_as_a_field_there_and_back_MV_per_cm": {"r²SCAN+rVV10": [19.9, 19.4], "r²SCAN": [20.4, 20.0], "PBEsol": [17.1, 16.7], "LDA": [17.7, 17.2]}, "reversed_state's_energy_meV_per_formula_unit": {"r²SCAN+rVV10": -7.3, "r²SCAN": -7.2, "PBEsol": -7.1, "LDA": -7.4}, "r²SCAN+rVV10": {"anions'_mean_travel_against_the_cations_A": 1.028, "effective_charge_of_an_anion_over_that_travel_e": -3.03, "images": {"charge_switched_uC_per_cm2": [0.0, 7.5, 17.8, 32.7, 53.9, 79.2, 105.2, 135.0, 161.4, 181.4, 196.1, 207.0, 215.0], "energy_meV_per_formula_unit": [0.0, 9.9, 37.3, 80.1, 135.6, 183.0, 200.6, 178.0, 125.0, 72.9, 31.5, 3.1, -7.3], "largest_force_left_eV_per_A": 0.05}}, "top": {"r²SCAN+rVV10": {"a_A": 3.285, "c_A": 4.524, "c_over_a": 1.377, "mean_u": 0.4983, "least_and_most_buckling_of_a_column_A": [-0.01, 0.03], "volume_per_cation_site_A3": 21.14, "by_element": {"Al": {"coordination": 3.7, "bond_A": 1.887, "bader_charge_e": 2.52}, "Zn": {"coordination": 3.7, "bond_A": 1.998, "bader_charge_e": 1.12}, "Zr": {"coordination": 4.4, "bond_A": 2.067, "bader_charge_e": 2.29}, "N": {"coordination": 3.7, "bond_A": 1.926, "bader_charge_e": -2.25}}, "mean_stress_in_the_plane_GPa": -13.0}, "gap_eV": {"r²SCAN+rVV10": 0.89, "HSE06": 1.7}}}}, "lowest_free_path_found": {"search": "PET-MAD relaxed 10 paths, towards 1 reversed state. The one that was kept, by its r²SCAN+rVV10 top, began as the route by the layered hexagonal structure, taken by single columns. It has 16 high summits in PET-MAD, of which r²SCAN+rVV10 refined 1.", "barrier_meV_per_formula_unit": {"r²SCAN+rVV10": 62.3, "r²SCAN": 60.2, "PBEsol": 59.7, "LDA": 61.5, "HSE06": 60.0}, "r²SCAN+rVV10": {"barrier_eV_per_cell": 2.99, "barrier_over_the_lowest_uniform_one": 0.31, "columns_at_the_top": {"under a fifth of the way": 8, "on their way": 1, "over four fifths of the way": 15}}, "top": {"r²SCAN+rVV10": {"a_A": 3.285, "c_A": 4.983, "c_over_a": 1.517, "mean_u": 0.5262, "least_and_most_buckling_of_a_column_A": [-0.62, 0.6], "volume_per_cation_site_A3": 23.28, "by_element": {"Al": {"coordination": 3.9, "bond_A": 1.905, "bader_charge_e": 2.5}, "Zn": {"coordination": 3.9, "bond_A": 2.052, "bader_charge_e": 1.09}, "Zr": {"coordination": 4.0, "bond_A": 2.085, "bader_charge_e": 2.32}, "N": {"coordination": 3.8, "bond_A": 1.947, "bader_charge_e": -2.23}}, "mean_stress_in_the_plane_GPa": 4.8}, "gap_eV": {"r²SCAN+rVV10": 2.09, "HSE06": 2.92}}}, "changes": {"from": "AlN with Zn on 16.7% of the cation sites and Zr on 16.7% of the cation sites, as a (0001) film at 0% biaxial strain", "the barrier to uniform reversal by the layered hexagonal structure, in meV per formula unit": {"r²SCAN+rVV10": -112.6, "r²SCAN": -110.0, "PBEsol": -109.2, "LDA": -113.7, "HSE06": -110.9, "methods_agree_on_the_sign": "yes"}, "the barrier on the lowest free path found, in meV per formula unit": {"r²SCAN+rVV10": -11.0, "r²SCAN": -10.9, "PBEsol": -9.2, "LDA": -9.0, "HSE06": -11.1, "methods_agree_on_the_sign": "yes"}, "the polarisation that reverses by the layered hexagonal structure, in μC/cm²": {"r²SCAN+rVV10": -11.5, "r²SCAN": -11.1, "PBEsol": -12.2, "LDA": -12.7, "methods_agree_on_the_sign": "yes"}}, "r²SCAN+rVV10_structure_at_the_top_by_the_layered_hexagonal_structure": {"cell_A": [[9.855, 0.0, 0.0], [0.0, 11.379, 0.0], [0.0, 0.0, 9.049]], "fractional_positions": {"Al": "0.9932 0.0121 0.9743; 0.1624 0.2455 0.9767; 0.9974 0.1641 0.2292; 0.9880 0.0061 0.4758; 0.1603 0.2460 0.4742; 0.9988 0.1675 0.7208; 0.1628 0.4091 0.7224; 0.0001 0.6761 0.2315; 0.1662 0.9338 0.2286; 0.9954 0.4995 0.4809; 0.9919 0.6690 0.7186; 0.1627 0.9341 0.7207; 0.3297 0.1669 0.2333; 0.5018 0.4038 0.2241; 0.5043 0.2433 0.4800; 0.3390 0.4951 0.9645; 0.5057 0.7493 0.9436; 0.4979 0.9258 0.2280; 0.5116 0.7537 0.5016; 0.5009 0.9205 0.7219; 0.8306 0.2428 0.9574; 0.6647 0.1563 0.2332; 0.6691 0.9942 0.4763; 0.8295 0.2439 0.4922; 0.6682 0.1569 0.7154; 0.8339 0.4124 0.7193; 0.6634 0.4989 0.9486; 0.8343 0.9248 0.2133; 0.6694 0.5003 0.4998; 0.8313 0.7578 0.4835; 0.6754 0.6688 0.7259; 0.8324 0.9207 0.7377", "Zn": "0.1649 0.4098 0.2293; 0.3378 0.0017 0.9717; 0.3412 0.0096 0.4791; 0.3263 0.1612 0.7177; 0.5044 0.4102 0.7252; 0.3349 0.6664 0.7234; 0.6613 0.9925 0.9748; 0.8279 0.7585 0.9667", "Zr": "0.0031 0.4972 0.9727; 0.1696 0.7651 0.9629; 0.1674 0.7616 0.4829; 0.4980 0.2438 0.9608; 0.3417 0.6647 0.2184; 0.3379 0.4872 0.4879; 0.8289 0.4067 0.2340; 0.6746 0.6711 0.2176", "N": "0.9981 0.0047 0.2236; 0.1566 0.2426 0.2267; 0.9933 0.1682 0.4784; 0.1488 0.4113 0.4908; 0.9950 0.0055 0.7242; 0.1560 0.2498 0.7224; 0.9953 0.1739 0.9697; 0.1797 0.4100 0.9577; 0.9990 0.5136 0.2258; 0.1607 0.7624 0.2239; 0.9915 0.6619 0.4783; 0.1528 0.9327 0.4729; 0.9956 0.5018 0.7257; 0.1544 0.7603 0.7217; 0.9973 0.6717 0.9706; 0.1537 0.9350 0.9742; 0.3336 0.0015 0.2311; 0.5062 0.2425 0.2247; 0.3322 0.1872 0.4541; 0.5205 0.4073 0.4621; 0.3329 0.9903 0.7180; 0.5074 0.2402 0.7190; 0.3198 0.1691 0.9963; 0.5034 0.4247 0.9846; 0.3409 0.4871 0.2232; 0.5066 0.7640 0.2222; 0.3500 0.6696 0.4643; 0.5086 0.9103 0.4785; 0.3274 0.4937 0.7223; 0.5119 0.7499 0.7215; 0.3460 0.6599 0.9786; 0.4972 0.9045 0.9688; 0.6666 0.9965 0.2420; 0.8293 0.2328 0.2270; 0.6687 0.1626 0.4771; 0.8329 0.4136 0.4802; 0.6688 0.9965 0.7073; 0.8307 0.2492 0.7196; 0.6774 0.1609 0.9698; 0.8206 0.4073 0.9701; 0.6560 0.4936 0.2239; 0.8476 0.7626 0.2415; 0.6703 0.6635 0.4767; 0.8357 0.9181 0.4746; 0.6782 0.5039 0.7223; 0.8341 0.7541 0.7085; 0.6638 0.6603 0.9674; 0.8408 0.9238 0.9739"}}, "run_times": ["one route's r²SCAN+rVV10 relaxations and elastic bands in our DFT code, with starts and steps from PET-MAD (96 atoms): 613 s on 8 vCPUs (AMD EPYC 9755).", "a search for paths with PET-MAD, and its r²SCAN+rVV10 saddles in our DFT code, 2 runs (96 atoms): 1,705 to 6,925 s each on 16 vCPUs (Intel Xeon 6975P-C).", "r²SCAN+rVV10 single points in our DFT code, with a search for lower electronic states and Bader charges (96 atoms): 579 s on 8 vCPUs (AMD EPYC 9755).", "the phases, bands and saddle relaxed again in r²SCAN, in our DFT code, with steps from PET-MAD (96 atoms): 610 s on 8 vCPUs (AMD EPYC 9755).", "r²SCAN single points in our DFT code, with a search for lower electronic states (96 atoms): 251 s on 8 vCPUs (AMD EPYC 9755).", "the phases, bands and saddle relaxed again in PBEsol, in our DFT code, with steps from PET-MAD (96 atoms): 359 s on 8 vCPUs (AMD EPYC 9755).", "PBEsol single points in our DFT code, with a search for lower electronic states (96 atoms): 290 s on 8 vCPUs (AMD EPYC 9755).", "the phases, bands and saddle relaxed again in LDA, in our DFT code, with steps from PET-MAD (96 atoms): 375 s on 8 vCPUs (AMD EPYC 9755).", "LDA single points in our DFT code, with a search for lower electronic states (96 atoms): 184 s on 8 vCPUs (AMD EPYC 9755).", "HSE06 single points in our DFT code, with a search for lower electronic states (96 atoms): 54 s on one H100.", "r²SCAN+rVV10 single points in our DFT code, with a search for lower electronic states and Berry phases (96 atoms): 867 s on 8 vCPUs (AMD EPYC 9755).", "r²SCAN single points in our DFT code, with a search for lower electronic states and Berry phases (96 atoms): 580 s on 8 vCPUs (AMD EPYC 9755).", "PBEsol single points in our DFT code, with a search for lower electronic states and Berry phases (96 atoms): 104 s on 8 vCPUs (AMD EPYC 9755).", "LDA single points in our DFT code, with a search for lower electronic states and Berry phases (96 atoms): 129 s on 8 vCPUs (AMD EPYC 9755)."]}